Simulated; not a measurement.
{"formula": "Ba4Sc3UO12", "space_group": "Im-3m", "property": "magnetic ground state among collinear orders", "method": {"name": "r²SCAN", "program": "dft", "known_error": "On oxides and halides that come out as metals without a U in our tests, it told rightly whether a magnet has a net moment or is an antiferromagnet in 25 of 44, and gave moments to 32 of 38 that have no magnetic order. Its competing phases and elements may have used any of our builds. Put on one zero, their energies agreed within 0.13 meV per atom in nine of ten, but about one magnetic run in fifty ended in another state."}, "notes": ["The moments are spins alone, and a site's is that within a sphere whose radius is about 0.4 of its atom's shortest bond.", "A label such as O1 counts that element's sites, in the structure's order.", "The values with spin–orbit coupling rest on a further run, with no atom moved and the spins started along c. All the others leave it out.", "Without a U, r²SCAN can turn an insulating oxide or halide with moments into a metal.", "r²SCAN can give a metal moments that are too large, or that the real one lacks, and can choose the wrong order."], "caution": "Some of these results are doubtful; see the notes after them.", "structure": {"cell": {"a": 8.409}, "sites": [["Ba", "8c", 0.25, 0.25, 0.25], ["Sc", "6b", 0, 0.5, 0.5], ["U", "2a", 0, 0, 0], ["O", "12d", 0.25, 0, 0.5], ["O", "12e", 0.2453, 0, 0]], "relaxed_in": "r²SCAN", "starting_structure": "a calculated one from the Alexandria database"}, "values": {"magnetic_order": "ferromagnetic", "kind_of_order_is_decided_in_this_method": true, "net_moment_μB_per_formula_unit": 1.0, "magnetisation_T": 0.039, "site_moments_μB": {"O1": 0.14}, "spin_polarisation_at_fermi_level_percent": -100, "whole_band_gap_of_the_insulating_spin_eV": 1.88, "with_spin_orbit": {"net_spin_moment_μB_per_formula_unit": 0.97}, "without_it_on_the_same_k_points": {"net_spin_moment_μB_per_formula_unit": 1.0}, "list_of_orders": [{"order": "parallel spins", "energy_meV_per_magnetic_atom": 0}, {"order": "no moments", "energy_meV_per_magnetic_atom": 9.4}]}, "ground_state": {"method": "r²SCAN", "program": "dft", "energy_above_hull_meV_per_atom": 50}, "notes_on_the_results": {"notes": ["By their coarse meshes of k-points, the list's energies can be several meV off.", "The polarisation is averaged over about 0.1 eV, and is negative since it favours the minority spin.", "This is the lowest state found from four collinear starts. The list's distances and energies, per magnetic atom, are from rougher runs with fewer k-points, on the structure relaxed from parallel spins. With the full k-points, and relaxed only where that promised a gain, the best other state lies 10.2 meV per magnetic atom higher. The atoms that count as magnetic here are half of the O.", "The ground state's Fermi level lies less than 0.1 eV below a gap of about 1.5 eV, with 1 hole between them for every 20 atoms. A functional without exact exchange, or a high symmetry, can spread out a carrier that the real crystal traps. It is a half-metal, with its gap in the majority spin."]}}